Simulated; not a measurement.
{"formula": "Pb4Zr3TiO12", "space_group": "P1", "property": "large polarons", "method": {"name": "r²SCAN, by Fröhlich's model and Feynman's solution of it, from the band masses, the Born charges and the vibrations at Γ", "program": "dft", "known_error": "In our tests on six simple semiconductors and halides, the electrons' coupling lay within 20% of the value that follows from measurements in five (listed by Devreese, arXiv:cond-mat/0004497) and was half of it in CuCl (whose measured phonon we took from memory), and holes, edges of d or f bands and compounds of Pb, Bi or Po weren't tested."}, "notes": ["Spin–orbit coupling is left out. Where an edge is made of the levels of Pb, other than s levels, it can change that carrier's mass severalfold, and the other values change with the mass.", "Masses are in electron masses, at the polar phonons' energy from each band edge, and α is the Fröhlich coupling. The model leaves out short-range forces, which can trap a carrier whatever its α.", "The remaining notes are on the crystal's structure and ground state.", "In a wide-gap oxide of Ti, V, Nb, Ta, Mo or W, the gap in r²SCAN is typically 0 to 15% below the measured edge of absorption, by our tests.", "With spin–orbit coupling a gap in r²SCAN is usually too narrow, so it needn't be nearer the real one than the gap without."], "values": {"electron_frohlich_coupling": 3.94, "electron_polaron_binding_meV": 245, "electron_polaron_mass_m_e": null, "hole_frohlich_coupling": null, "hole_polaron_binding_meV": null, "hole_polaron_mass_m_e": null, "mean_longitudinal_polar_phonon_meV": 58}, "structure": {"cell": {"a": 5.81, "b": 5.876, "c": 10.075, "alpha": 73.4, "beta": 90.15, "gamma": 60.12}, "sites": [["Pb", "1a", 0, 0, 0], ["Pb", "1a", 0.2376, 0.5019, 0.7444], ["Pb", "1a", 0.4798, 0.0087, 0.476], ["Pb", "1a", 0.7277, 0.5178, 0.2364], ["Zr", "1a", 0.1369, 0.6946, 0.3721], ["Zr", "1a", 0.6442, 0.6903, 0.8777], ["Zr", "1a", 0.892, 0.1885, 0.6255], ["Ti", "1a", 0.3901, 0.1994, 0.1219], ["O", "1a", 0.0122, 0.8871, 0.5159], ["O", "1a", 0.0321, 0.3847, 0.0228], ["O", "1a", 0.0361, 0.3901, 0.4848], ["O", "1a", 0.2971, 0.8864, 0.7402], ["O", "1a", 0.3059, 0.9024, 0.2602], ["O", "1a", 0.3111, 0.3876, 0.2541], ["O", "1a", 0.5038, 0.9061, 0.0148], ["O", "1a", 0.5144, 0.39, 0.5116], ["O", "1a", 0.5263, 0.3901, -0.0004], ["O", "1a", 0.7748, 0.9036, 0.2382], ["O", "1a", 0.8227, 0.8853, 0.7706], ["O", "1a", 0.82, 0.3858, 0.7708]], "relaxed_in": "r²SCAN", "starting_structure": "a calculated one from the Materials Project"}, "ground_state": {"method": "r²SCAN", "program": "dft", "energy_above_hull_meV_per_atom": 35, "magnetic_order": "none"}, "notes_on_the_results": {"notes": ["ε∞ is 5.78 and ε₀ is 88.8, and 1/ε∞ − 1/ε₀, as a mean over directions, is 0.161. The longitudinal polar modes that screen most lie between 25 and 84 meV. One mean stands for them only roughly.", "Electrons: the conductivity mass is 2.4, and α uses ⟨√m⟩² = 2.4. Summed over the polar modes, α is 3.94, and with a mean phonon of 59 meV the length √(ħ/2mω) is 5.2 Å. The polaron is bound by 245 meV, and its mass is 7.5. With the band's anisotropy, the coupling adds to the polaron's mass, to first order, as α = 4.93 would in a round band. By direction and band, the masses run from about 0.93 to 8.6 or more, so one mass stands for them only roughly. So heavy a carrier, with so short a length, may really be a small polaron, which this model doesn't describe. The band is no ellipsoid, and by a rough estimate its warping could change the polaron's mass by over a fifth. So the polaron's mass counts as no value. Another valley, 0.10 eV further from the gap, is left out.", "Holes: the conductivity mass is 0.85, and α uses ⟨√m⟩² = 0.93. Summed over the polar modes, α is 2.47, and with a mean phonon of 59 meV the length √(ħ/2mω) is 8.4 Å. The polaron is bound by 149 meV, and its mass is 1.5. With the band's anisotropy, the coupling adds to the polaron's mass, to first order, as α = 2.88 would in a round band. By direction and band, the masses run from about 0.40 to 1.6 or more, so one mass stands for them only roughly. None of these numbers for the holes counts as a value, since in r²SCAN another valley, or a flat stretch of the band, lies within 0.05 eV of their edge, and the model leaves that out.", "Each band within 0.12 eV of an edge is calculated out to 0.4 Å⁻¹ from it, and interpolated smoothly between the calculated directions. The conductivity mass is from the carriers' mean squared speed in those bands, by Boltzmann's weights. Their kT is set to two fifths of the phonons' energy, so that a parabolic band's current would be carried at that energy.", "For the coupling and the range of masses, a band is taken as a parabola in each direction, which understates α and the polaron's mass where it flattens further out. Where it doesn't reach the phonons' energy, the parabola is fitted where it comes nearest to that, and is rough. In the coupling, a split-off band counts by its Boltzmann factor at 300 K, or is left out if it's over 0.04 eV away and flat in some direction. A polaron's mass is the conductivity mass times the factor that Feynman's whole solution gives for the ellipsoid that best fits its band."]}, "run_times": {"this_property": ["r²SCAN DFPT Γ-point phonons, permittivity and Born charges with their ground state (20 atoms, 32 k-points, further k-points of its own for the field's response): 1.8 min on 16 vCPUs (AMD EPYC).", "r²SCAN DFPT Γ-point phonons with their ground state (20 atoms, 140 k-points): 4.0 min on 16 vCPUs (AMD EPYC).", "r²SCAN single point with band energies, 7 runs (20 atoms, 32 k-points): from 10 s (bands at 29 k-points) to 32 s (bands at 189 k-points) on 16 vCPUs (AMD EPYC), summing to 2.3 min.", "r²SCAN single point with band energies, 3 runs (20 atoms, 32 k-points): from 29 s (bands at 16 k-points) to 3.1 min (bands at 190 k-points) on 4 vCPUs, summing to 4.8 min.", "Together these used 2.5 vCPU-hours."]}}